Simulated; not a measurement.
{"formula": "LaIr2", "space_group": "Fd-3m", "property": "relaxed structure and ground state", "method": {"name": "PBEsol", "program": "VASP 6.6.1", "in_general": "The crystal is relaxed with density functional theory in VASP, a plane-wave PAW code, using PBEsol, a GGA functional, with spin. DFT starts from a learned potential's guess (PET-MAD or PET-OMat) where that lies near the starting structure, and from the starting structure too where the guess goes far. A few collinear magnetic orders are tried wherever a moment survives, and the relaxation keeps the starting symmetry unless such an order lowers it. All this is at 0 K, for perfectly ordered crystals, without zero-point energy, spin–orbit coupling, a Hubbard U or long-range dispersion forces. VASP gives the energies, forces and stresses, and our own optimiser moves the atoms and the cell, with the stress corrected for the finite cutoff."}, "values": {"volume_Å3_per_atom": 18.56, "density_g_per_cm3": 15.61, "formation_energy_eV_per_atom": -0.689, "band_gap_eV": 0.0, "magnetic_order": "none"}, "structure": {"origin_choice": 2, "cell": {"a": 7.637}, "sites": [["La", "8a", 0.125, 0.125, 0.125], ["Ir", "16d", 0.5, 0.5, 0.5]], "relaxed_in": "PBEsol", "starting_structure": "a measured one from the Crystallography Open Database", "before_relaxation": {"space_group": "Fd-3m", "origin_choice": 2, "cell": {"a": 7.686}, "sites": [["La", "8a", 0.125, 0.125, 0.125], ["Ir", "16d", 0.5, 0.5, 0.5]]}}, "measured": ["Measured at an unlisted temperature: a = 7.686 Å (Compton and Matthias, Acta Crystallographica 12, 651, 1959; COD 2310884). The relaxed volume is 1.9% smaller."], "notes_on_the_results": {"notes": ["Relaxed LaIr₂: space group Fd-3m, 6 atoms in the primitive cell, 18.56 Å³ per atom, 15.61 g/cm³", "Neighbours: La has 12 Ir at 3.17 Å and 4 La at 3.31 Å. Ir has 6 Ir at 2.70 Å and 6 La at 3.17 Å [icosahedron].", "Formation energy: −0.689 eV per atom, from double hcp La (space group P6_3/mmc) and fcc Ir (space group Fm-3m).", "Magnetism: no moments. No lower state came from starting with parallel spins.", "Band gap (PBEsol): none, so it is a metal. The density of states at the Fermi level, averaged over about 0.1 eV, is 0.36 per eV per atom."]}, "run_times": {"this_calculation": ["VASP, PBEsol single point, 4 runs (6 atoms): from 18 s (6×6×6 k-mesh, light settings) to 49 s (6×6×6 k-mesh, spin-polarised, light settings) on 16 vCPUs (AMD EPYC), summing to 2.5 min.", "The learned potential PET-OMat, finite-difference Hessian to precondition DFT's relaxation (6 atoms): 11 s on 4 vCPUs (AMD EPYC).", "VASP, PBEsol relaxation (6 atoms, 6×6×6 k-mesh, 4 steps): 71 s on 16 vCPUs (AMD EPYC).", "VASP, PBEsol single point with band energies (6 atoms, 432 k-points, bands at 45 k-points): 37 s on 16 vCPUs (AMD EPYC).", "Together these used 69 vCPU-minutes."]}}